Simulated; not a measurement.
{"formula": "EuAcS2", "space_group": "P4/mmm", "property": "relaxed structure and formation energy", "method": {"name": "r²SCAN+rVV10", "program": "dft", "known_error": "On compounds with a large volume per atom in our tests, it missed measured formation enthalpies by 0.06 eV per atom and volumes by 1.7% on average."}, "notes": ["A learned potential took the relaxation's first steps, and DFT finished it. No distortion of lower symmetry was looked for, except any that an order of spins or orbitals brings, so the crystal may be unstable against one.", "The values with spin–orbit coupling rest on a further run, with no atom moved and the spins started along c. All the others leave it out.", "The hull is built from a list of measured and predicted phases of these elements, in the same method. Most of those were relaxed by a learned potential and then loosely by DFT, which in a few left the potential's cell as it was.", "The states at the Fermi level are averaged over about 0.1 eV.", "A label such as S1 counts that element's sites, in the structure's order.", "Our list of phases has no other structure of this formula, so none was compared.", "r²SCAN puts Eu's filled 4f levels too high, which narrows the gap of a compound of divalent Eu or closes it, and its volume can be 5% too small.", "Actinium has no stable isotope, so this crystal is radioactive."], "caution": "Some of these results are doubtful; see the notes after them.", "structure": {"cell": {"a": 4.229, "c": 5.974}, "sites": [["Eu", "1a", 0, 0, 0], ["Ac", "1d", 0.5, 0.5, 0.5], ["S", "1b", 0, 0, 0.5], ["S", "1c", 0.5, 0.5, 0]], "relaxed_in": "r²SCAN+rVV10", "before_relaxation": {"source": "a guess, made by putting other elements into another crystal's structure, and relaxing or resizing it with learned potentials", "space_group": "P4/mmm", "cell": {"a": 4.24, "c": 5.992}, "sites": [["Eu", "1a", 0, 0, 0], ["Ac", "1d", 0.5, 0.5, 0.5], ["S", "1b", 0, 0, 0.5], ["S", "1c", 0.5, 0.5, 0]]}}, "values": {"formation_energy_eV_per_atom": -2.401, "energy_above_hull_meV_per_atom": 12, "cohesive_energy_eV_per_atom": 5.5, "band_gap_eV": 0.0, "states_at_fermi_level_per_eV_per_atom": 0.31, "unenhanced_sommerfeld_coefficient_mJ_per_K2_per_mol_of_atoms": 0.74, "density_g_per_cm3": 6.89, "volume_Å3_per_atom": 26.72, "magnetic_order": "antiferromagnetic", "kind_of_order_is_decided_in_this_method": true, "net_moment_μB_per_formula_unit": 0.0, "formation_energy_with_spin_orbit_eV_per_atom": -2.396, "band_gap_with_spin_orbit_eV": 0.0, "states_at_fermi_level_with_spin_orbit_per_eV_per_atom": 0.33, "dimensions_of_bonding": 3, "is_polar": false, "nearest_neighbours_Å": {"Ac–S": 2.99, "Eu–S": 2.99}, "neighbours": {"Eu": "6 S at 2.99 Å [EuS₆ octahedron]", "Ac": "6 S at 2.99 Å [AcS₆ octahedron]", "S1": "2 Eu at 2.99 Å and 4 Ac at 2.99 Å", "S2": "2 Ac at 2.99 Å and 4 Eu at 2.99 Å"}, "lowest_mixture_of_other_formulas": [{"formula": "EuS", "space_group": "Fm-3m", "share_of_atoms": 0.5, "formation_energy_eV_per_atom": -2.493, "structure_is_from": "the Materials Project"}, {"formula": "AcS", "space_group": "Fm-3m", "share_of_atoms": 0.5, "formation_energy_eV_per_atom": -2.333, "structure_is_by_analogy": true}], "energy_above_that_mixture_meV_per_atom": 12}, "notes_on_the_results": {"notes": ["Through its 6 S, Eu shares edges with 4 Eu and 8 Ac, and corners with 6 Eu (Eu–S–Eu 180°). Through its 6 S, Ac shares edges with 8 Eu and 4 Ac, and corners with 6 Ac (Ac–S–Ac 180°).", "The formation energy is relative to distorted bcc Eu (antiferromagnetic in r²SCAN+rVV10), fcc Ac and orthorhombic S₈.", "The relaxed crystal is itself among the listed phases, one built by analogy with a form of SmEuS₂.", "r²SCAN+rVV10 can choose the wrong magnetic order in a metal."]}, "run_times": {"relaxation_and_ground_state": ["The learned potential PET-OMat, first guess at the structure, which DFT may not use (4 atoms): 11 s on 4 vCPUs (AMD EPYC).", "r²SCAN+rVV10 single point, 9 runs (spin-polarised): from 28 s (4 atoms, 96 k-points) to 53 s (8 atoms, 150 k-points, light settings) on 4 vCPUs (Intel Xeon), summing to 5.8 min.", "r²SCAN+rVV10 single point (8 atoms, 1,008 k-points, spin-polarised): 53 s on 16 vCPUs (Intel Xeon).", "r²SCAN+rVV10 relaxation, 3 runs (4 atoms, spin-polarised): from 36 s (392 k-points, 5 steps) to 84 s (1,936 k-points, 4 steps) on 16 vCPUs (Intel Xeon), summing to 3.2 min.", "r²SCAN+rVV10 single point with band energies (8 atoms, 1,008 k-points, bands at 204 k-points, spin-polarised): 68 s on 16 vCPUs (Intel Xeon).", "r²SCAN+rVV10 single point with density of states (8 atoms, 108 k-points, 864-point k-mesh for the density of states, spin-polarised): 32 s on 16 vCPUs (Intel Xeon).", "r²SCAN+rVV10+SOC single point with density of states (8 atoms, 108 k-points, 864-point k-mesh for the density of states): 4.7 min on 16 vCPUs (Intel Xeon).", "Together these used 3.2 vCPU-hours."]}}